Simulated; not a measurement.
{"fragment": "cyclo[C(CF3)CHC(CF3)OSiO]", "formula": "SiC5HO2F6", "face": "Rh(211)", "about": "Part of a network of reactions for the thermal atomic layer deposition of Rh on itself. The slab was cut from the crystal at rev-vdW-DF2's lattice (a = 3.811 Å), and is 8.4 Å thick, with its lowest 50% of atoms held. It has (111) terraces three atoms wide, between (100) steps. In rev-vdW-DF2's tests of this slab with Cl, CO and an adatom, a finer k-mesh than the energies' moved an energy of adsorption by up to 0.02 eV (1.3%), a wider cell (where the site was the same) by 0.006 eV (0.4%), and more held layers by 0.03 eV (1.7%), where the percentages are of those energies' mean size. The clean slab has no moment in rev-vdW-DF2, but r²SCAN+rVV10 has a magnetic state that is 2 meV an atom lower, which isn't used.", "method": "Plane-wave PAW DFT. rev-vdW-DF2 made the structures and vibrations, from starts that learned potentials proposed, and r²SCAN+rVV10, optB88-vdW and RPBE are single points on those structures. optB88-vdW is close kin to rev-vdW-DF2, so their agreement shows little, and RPBE has no dispersion, so it binds large fragments too weakly. A star marks what is adsorbed. Each fragment is alone in its cell on a clean face, where a film that grows is crowded and rough. Energies are electronic, with no zero-point energy unless they say so. The slab is Rh120, with its lowest 60 atoms held, in a cell of 1.78 nm² by 25 Å, with a dipole correction. Its k-mesh is 2×2 shifted for structures and 2×2 shifted for energies, which are extrapolated from a Gaussian smearing of 0.2 eV. Each energy had a search for lower electronic states. rev-vdW-DF2's also tested for a magnet, and the other methods have spin only where it found one. Free molecules and solids were relaxed in rev-vdW-DF2 too, in cells and meshes of their own, and each method has one cutoff for them and the slab. Atoms count as bonded within 1.22 times the sum of their covalent radii plus 0.1 Å, and hollows of different stacking aren't told apart. Wavenumbers are with the slab held still, so by the reduced mass the stretch of a bond to one of its atoms is too low, by up to about half where that atom is much the lighter.", "search": "The learned potential PET-MAD relaxed 112 starts, which were made by docking it at random sites. It then tried 96 changes to the lowest. Another learned potential relaxed 144 more starts. DFT relaxed 2 of the proposed structures.", "known_errors": ["Against 9 binding energies of H, O and small molecules on Ru, Rh and Ir, derived from measurements, the mean absolute error was 0.33 eV (29% of the mean size) in rev-vdW-DF2, 0.49 (43%) in r²SCAN+rVV10, 0.33 (29%) in optB88-vdW and 0.29 (25%) in RPBE. In rev-vdW-DF2, all of them were too strong. RPBE's error is mostly that of NH₃ and two alkanes, which it binds too weakly or not at all. In rev-vdW-DF2, 7 differences between them of over 0.2 eV (0.61 on average) were 25% off, and 100% had the right sign. So rev-vdW-DF2 missed our pass mark (0.2 eV and 25%, with differences under 50% off and 85% right in sign). Trends between faces are barely tested. No measured case had a halogen, a precursor or a large ligand, or was on Mo or a compound.", "A random 75 early fragments were searched again, about three times as hard and from another seed. In rev-vdW-DF2 that found a state over 0.1 eV lower (3% of a mean formation energy) in 6 of them, by at most 0.8 eV. The larger ones among them had had about 50 to 65 starts on PET-MAD, where later ones have 112."], "first_starts_that_became_something_else_on_PET-MAD": {"[F][C]([F])([F])[C]1[CH][C]2([C]([F])([F])[F])[O][Si]2[O]1*": 24, "SiOC(CF3)(CHC(CF3)(O))*": 6, "[F][C]([F])([F])[C]12[CH][C]1([C]([F])([F])[F])[O][Si][O]2*": 2, "cyclo[C(CF3)CC(CF3)OSiO]* + H*": 2, "others": 1}, "formation_energy_eV": {"reaction": "6 HF(g) + 5 CH4(g) + 2 H2O(g) + SiH4(g) → cyclo[C(CF3)CHC(CF3)OSiO]* + 16.5 H2(g)", "rev-vdW-DF2": 5.12, "r²SCAN+rVV10": 5.25, "optB88-vdW": 4.96, "RPBE": 8.81, "range": "3.85 eV, 64% of their mean size (0.29 eV without RPBE)", "signs": "agree"}, "in_rev-vdW-DF2": {"bonded": "C to 1 Rh (×2); C to 2 Rh; Si to 3 Rh", "bonds_to_the_slab_Å": {"C5–Rh(s)": [2.1], "C6–Rh(s)": [2.27, 2.52], "C8–Rh(s)": [2.08], "Si14–Rh(s)": [2.26, 2.4, 2.77]}, "own_bonds_Å": {"F1–C2": 1.35, "C2–F3": 1.37, "C2–F4": 1.35, "C2–C5": 1.52, "C5–C6": 1.45, "C6–C8": 1.47, "C8–C9": 1.52, "C9–F10": 1.36, "C9–F11": 1.35, "C9–F12": 1.35, "C8–O13": 1.38, "O13–Si14": 1.72, "C5–O15": 1.39, "Si14–O15": 1.72}, "bader_charge_e": 0.14, "bader_charges_e": {"F1": -0.63, "C2": 1.75, "F3": -0.63, "F4": -0.61, "C5": 0.49, "C6": -0.11, "C8": 0.49, "C9": 1.75, "F10": -0.63, "F11": -0.61, "F12": -0.63, "O13": -1.28, "Si14": 1.97, "O15": -1.27}, "work_function_eV": {"clean": 5.14, "with_it": 5.37}, "d_band_centre_of_the_bonded_atoms_when_clean_eV": -1.76, "largest_move_of_a_slab_atom_Å": 0.12, "wavenumbers_cm-1": "36 40 57 59 67 72 87 141 185 195 207 224 236 270 283 306 365 384 413 441 479 512 537 544 599 614 655 706 726 746 762 799 863 976 993 1048 1064 1097 1109 1174 1184 1192 1242 1368 3099", "structure_Å": "F1 0.00 0.00 3.13; C2 1.32 0.27 2.99; F3 1.93 -0.88 2.56; F4 1.82 0.54 4.21; C5 1.56 1.42 2.03; C6 0.60 2.52 2.04; H7 -0.36 2.35 2.53; C8 1.04 3.91 1.90; C9 0.51 4.89 2.94; F10 0.70 6.19 2.56; F11 1.13 4.74 4.12; F12 -0.82 4.72 3.14; O13 2.38 4.14 1.65; Si14 3.19 2.92 0.76; O15 2.91 1.67 1.91; Rh(s) 0.69 1.31 0.12; Rh(s) 0.10 3.99 0.05; Rh(s) 2.37 4.46 -1.39; Rh(s) 2.90 1.80 -1.34; Rh(s) 4.86 3.56 -0.62"}, "run_times": ["a search for a fragment's poses with the learned potential PET-MAD (135 atoms): 1,545 s on 16 vCPUs (AMD EPYC).", "relaxations with a learned potential, and not DFT (135 atoms): 27 s on one shared H100.", "rev-vdW-DF2 relaxation of a slab, 3 runs (120 to 135 atoms): 124 to 3,548 s each on 16 vCPUs (AMD EPYC, Intel Xeon).", "rev-vdW-DF2 single point on a slab, with a search for lower electronic states, 3 runs (120 to 135 atoms): 351 to 678 s each on 16 vCPUs (AMD EPYC, Intel Xeon).", "r²SCAN+rVV10 single point on a slab, with a search for lower electronic states, 2 runs (120 to 135 atoms): 295 to 422 s each on 16 vCPUs (AMD EPYC, Intel Xeon).", "optB88-vdW single point on a slab, with a search for lower electronic states, 2 runs (120 to 135 atoms): 85 to 399 s each on 16 vCPUs (AMD EPYC, Intel Xeon).", "RPBE single point on a slab, with a search for lower electronic states, 2 runs (120 to 135 atoms): 128 to 174 s each on 16 vCPUs (AMD EPYC, Intel Xeon).", "rev-vdW-DF2 force constants of an adsorbate by finite differences in the DFT code, 3 runs (135 atoms): 1,872 to 3,219 s each on 16 vCPUs (Intel Xeon)."]}